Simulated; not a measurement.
{"title": "SiH₃CH₃(g) → SiH₂CH₃* + H*, at the two atoms of one dimer (bare Si and bare Si) on Si₀.₂₅Ge₀.₇₅(001)-2×1", "sort": "dissociative adsorption", "process": "epitaxy on Si₀.₂₅Ge₀.₇₅ from the vapour, or its doping, pretreatment or contamination", "equation": "SiH₃CH₃(g) → SiH₂CH₃* + H*", "surface": "Si₀.₂₅Ge₀.₇₅(001)-2×1: rows of dimers, eight to a cell. It is clean. The site is the two atoms of one dimer (Si and Si), which are bare. In the equation, * marks a group on the surface.", "molecules": ["methylsilane"], "series": [{"series": "dissociative adsorption, as the crystal changes (reaction: SiH₃CH₃(g) → SiH₂CH₃* + H*; face: (001)-2×1; cover of the other sites: none; site: the two atoms of one dimer)", "what_changes": "the crystal", "here": "Si₀.₂₅Ge₀.₇₅, at the two atoms of one dimer (bare Si and bare Si)"}, {"series": "dissociative adsorption, as the reaction changes (crystal: Si₀.₂₅Ge₀.₇₅; face: (001)-2×1; cover of the other sites: none; at the two atoms of one dimer (bare Si and bare Si))", "what_changes": "the reaction", "here": "SiH₃CH₃(g) → SiH₂CH₃* + H*"}, {"series": "dissociative adsorption, as the strain changes (reaction: SiH₃CH₃(g) → SiH₂CH₃* + H*; crystal: Si₀.₂₅Ge₀.₇₅; face: (001)-2×1; cover of the other sites: none; at the two atoms of one dimer (bare Si and bare Si))", "what_changes": "the strain", "here": "none"}], "method": {"slab": "The slab has 7 atomic layers, and was built at the weighted mean of the r²SCAN+rVV10 lattice constants of Si and Ge. Its atoms are in one fixed random arrangement, apart from the site's, and other arrangements would give other values. Its lowest two layers are held, as is the underside's ending of H. The top's reconstruction and cover were chosen, and weren't tested against others. For this record DFT relaxed all but the 64 held atoms of the slab's 144 (Ge₈₃Si₂₉H₃₂), in a periodic cell of 15.84 by 15.84 Å at 90° (2.51 nm²) that is 27.5 Å high.", "dft": "Plane-wave PAW DFT in our DFT code, with a cutoff of 510 eV (around which the plane waves fade out), the single k-point (0.25, 0.25), Gaussian smearing of 0.02 eV and a dipole correction. Each gas is one molecule in a box, at the same cutoff. Structures were converged on r²SCAN+rVV10's own forces, to 0.03 eV/Å unless a doubt says otherwise, by our optimiser, in which a learned potential only chooses the next point. Each energy is then a single point with a search for lower electronic states, magnetic ones included. The values in HSE06-D3(BJ), rev-vdW-DF2 and RPBE are such single points on r²SCAN+rVV10's structures, and not those methods' own minima or saddles. RPBE has no dispersion term, so can put a state that dispersion binds, as it does a large adsorbed molecule, far too high.", "search": "Paths were searched with the potential PET-MAD (PET-MAD-S 1.6, learned from r²SCAN without spin), with D3(BJ) added. From 2 choices of reacting atoms it relaxed 215 poses with the bonds half made, tried to climb from 33 of them to saddles, and drove the bonds from 20 other starts, and found 12 paths, repeats included. Some of those tries were on this slab with its other bare atoms of group IV capped by H, since the potential can let them catch the fragments. A saddle from there was only a first guess on the bare slab. 3 of the lowest paths were then tried in DFT. The record gives one that runs downhill from the gas if there is one, and otherwise the lowest, preferring those without side reactions. Each saddle has a negative curvature in DFT, and was followed down on both sides. A lower path, or another reaction altogether, may exist. Any barrier between the gas and the path's start wasn't searched for in DFT.", "zero_point_terms": "They are harmonic, from the vibrations of 14 atoms at and around the reacting bonds, with all the others held. Each is for r²SCAN+rVV10's own states, and needn't suit a method whose value is between others.", "warnings": "The optimiser's points go through the program's interface for dynamics, which can warn of a trajectory's energy whenever the search jumps to an unrelated structure. A real change of electronic state at a given structure shows against its single point, and is then listed as a doubt."}, "known_errors": ["This sort of step missed our check against measurements. Against 3 measured activation energies of hydrides' and HCl's sticking on Si(001) and Ge(001), with zero-point terms added and the lowest of our mechanisms for each, r²SCAN+rVV10 was off by 0.33 eV on average (98% of their mean size), and too low in each. On the same structures the error was 0.26 eV (77%) in HSE06-D3(BJ), 0.21 eV (62%) in rev-vdW-DF2, 0.19 eV (57%) in RPBE. An apparent activation energy of sticking is only a rough measure of the saddle's energy from the gas.", "In 94 random steps of this kind, a second search with two to four times the tries found a path more than 0.1 eV lower, or one with no barrier, in 6, where barriers averaged 1.0 eV. Six slower ones hadn't ended, and neither search can find a mechanism that wasn't among its routes.", "On our structures, mostly of non-metals, VASP's single points repeated 133 of r²SCAN+rVV10's barriers to 0.008 eV on average (1% of their mean size), and 159 reaction energies to 0.012 eV (1%). A finer k-mesh moved such values by under 0.01 eV on average (under 1%), and by 0.17 eV at most.", "Energies are electronic ones, extrapolated to no smearing, with no zero-point, thermal or entropy terms and no spin–orbit coupling. They hold for this slab and coverage, and the slab's size wasn't varied for this case."], "doubts": ["Some of these results are doubtful; see the notes after them."], "reacting_bonds": {"site_and_mechanism": "SiH₂CH₃ goes to a surface Si atom and H to the other", "bonds_to_form": ["Si145–Si12", "H150–Si11"], "bonds_to_break": ["Si145–H150"]}, "outcome": "One saddle was found on the path.", "values": [{"quantity": "barrier", "definition": "The energy of the saddle less that of the adsorbed complex. The path itself starts 0.04 eV above the latter, and no barrier between those two was calculated.", "eV": {"r²SCAN+rVV10": 0.29, "HSE06-D3(BJ)": 0.33, "rev-vdW-DF2": 0.36, "RPBE": 0.18}, "agreement": "The slab's 3 methods with dispersion span 0.07 eV, or 24% of r²SCAN+rVV10's value.", "zero_point_term_to_add_eV": {"r²SCAN+rVV10": -0.01}}, {"quantity": "saddle's energy from the gas", "definition": "The energy of the saddle less that of the reactants apart. It's negative where the saddle lies below the gas's level.", "eV": {"r²SCAN+rVV10": -0.26, "HSE06-D3(BJ)": -0.32, "rev-vdW-DF2": -0.09, "RPBE": 0.35}, "agreement": "The slab's 3 methods with dispersion agree on the sign, and span 0.23 eV, or 88% of r²SCAN+rVV10's value. RPBE, without dispersion, has the opposite sign to r²SCAN+rVV10.", "zero_point_term_to_add_eV": {"r²SCAN+rVV10": 0.01}}, {"quantity": "reverse barrier", "definition": "The energy of the saddle less that of the path's end.", "eV": {"r²SCAN+rVV10": 2.02, "HSE06-D3(BJ)": 2.02, "rev-vdW-DF2": 1.89, "RPBE": 1.9}, "agreement": "The slab's 3 methods with dispersion span 0.13 eV, or 6% of r²SCAN+rVV10's value.", "zero_point_term_to_add_eV": {"r²SCAN+rVV10": -0.03}}, {"quantity": "largest rise", "definition": "Each method's own largest rise from one state to a later one, between the reactants and the products, among the states that it calculated. In r²SCAN+rVV10 it's from the adsorbed complex to the saddle.", "eV": {"r²SCAN+rVV10": 0.29, "HSE06-D3(BJ)": 0.33, "rev-vdW-DF2": 0.36, "RPBE": 0.35}, "agreement": "The slab's 3 methods with dispersion span 0.07 eV, or 24% of r²SCAN+rVV10's value.", "zero_point_term_to_add_eV": {"r²SCAN+rVV10": -0.01}}, {"quantity": "adsorption energy", "definition": "The energy of the adsorbed complex less that of the reactants apart. It's negative where the gas binds, before it reacts. Only places near the reacting sites were searched.", "eV": {"r²SCAN+rVV10": -0.54, "HSE06-D3(BJ)": -0.65, "rev-vdW-DF2": -0.45, "RPBE": 0.17}, "agreement": "The slab's 3 methods with dispersion agree on the sign, and span 0.20 eV, or 37% of r²SCAN+rVV10's value. RPBE, without dispersion, has the opposite sign to r²SCAN+rVV10.", "zero_point_term_to_add_eV": {"r²SCAN+rVV10": 0.02}}, {"quantity": "reaction energy", "definition": "The energy of the path's end less that of the reactants apart. It's negative where the step releases energy. The product is the minimum in which this path ends, and may not be the lowest.", "eV": {"r²SCAN+rVV10": -2.28, "HSE06-D3(BJ)": -2.34, "rev-vdW-DF2": -1.98, "RPBE": -1.55}, "agreement": "The slab's 3 methods with dispersion agree on the sign, and span 0.36 eV, or 16% of r²SCAN+rVV10's value. RPBE, without dispersion, has the same sign as r²SCAN+rVV10.", "zero_point_term_to_add_eV": {"r²SCAN+rVV10": 0.04}}, {"quantity": "reaction energy to the lowest product found", "definition": "The same equation's energy, to the lowest product of a separate search over sites and conformers, which a learned potential proposed and DFT relaxed. No path to that product was calculated. This case's series take this value. Its route or site, before it relaxed: SiH₂CH₃ goes to a surface Si atom and H to the other. In it Si11 is bonded to H150, Si12, Ge27 and Ge23; Si12 is bonded to Si145, Si11, Ge24 and Ge28; Si145 is bonded to H152, H151, C146 and Si12; H150 is bonded to Si11.", "eV": {"r²SCAN+rVV10": -2.37, "HSE06-D3(BJ)": -2.41, "rev-vdW-DF2": -2.1, "RPBE": -1.58}, "agreement": "The slab's 3 methods with dispersion agree on the sign, and span 0.31 eV, or 13% of r²SCAN+rVV10's value. RPBE, without dispersion, has the same sign as r²SCAN+rVV10."}], "rate_constants": {"about": "log₁₀ of rates in s⁻¹ over one saddle at one site, by harmonic transition-state theory. Each takes its method's energies, and r²SCAN+rVV10's quantum vibrations of the atoms that the zero-point terms cover, with those under 50 cm⁻¹ raised to that. The spread is that of the methods with dispersion. It isn't the whole error, since tunnelling, other paths, anharmonic motion and the other atoms' entropy are left out. None is given where a barrier is too low for the theory, or from a molecule that the method binds by under 3kT. They haven't been checked against measurements, and aren't rates of growth or etching.", "tables": [{"of": "From the gas over the saddle. It's for a free site and an ideal gas at 1 Torr, and holds while adsorbed molecules mostly desorb again. None is given where they would mostly fill the site.", "rates": [{"celsius": 300, "log10_per_second": {"r²SCAN+rVV10": 3.5, "HSE06-D3(BJ)": 4.1, "rev-vdW-DF2": 2.1, "RPBE": -1.8}, "spread_in_decades": 2.0}, {"celsius": 400, "log10_per_second": {"r²SCAN+rVV10": 3.3, "HSE06-D3(BJ)": 3.8, "rev-vdW-DF2": 2.0, "RPBE": -1.2}, "spread_in_decades": 1.8}, {"celsius": 500, "log10_per_second": {"r²SCAN+rVV10": 3.1, "HSE06-D3(BJ)": 3.5, "rev-vdW-DF2": 2.0, "RPBE": -0.8}, "spread_in_decades": 1.5}]}, {"of": "From the adsorbed complex over the saddle. The molecule can desorb instead, so this doesn't rank gases by how readily they react.", "rates": [{"celsius": 300, "log10_per_second": {"r²SCAN+rVV10": 9.8, "HSE06-D3(BJ)": 9.4, "rev-vdW-DF2": 9.2, "RPBE": null}, "spread_in_decades": 0.6}, {"celsius": 400, "log10_per_second": {"r²SCAN+rVV10": 10.2, "HSE06-D3(BJ)": 9.9, "rev-vdW-DF2": 9.7, "RPBE": null}, "spread_in_decades": 0.5}, {"celsius": 500, "log10_per_second": {"r²SCAN+rVV10": 10.4, "HSE06-D3(BJ)": 10.2, "rev-vdW-DF2": 10.0, "RPBE": null}, "spread_in_decades": 0.4}]}, {"of": "Backwards from the path's end over the saddle.", "rates": [{"celsius": 300, "log10_per_second": {"r²SCAN+rVV10": -4.9, "HSE06-D3(BJ)": -4.8, "rev-vdW-DF2": -3.7, "RPBE": -3.8}, "spread_in_decades": 1.2}, {"celsius": 400, "log10_per_second": {"r²SCAN+rVV10": -2.3, "HSE06-D3(BJ)": -2.2, "rev-vdW-DF2": -1.3, "RPBE": -1.3}, "spread_in_decades": 1.0}, {"celsius": 500, "log10_per_second": {"r²SCAN+rVV10": -0.3, "HSE06-D3(BJ)": -0.3, "rev-vdW-DF2": 0.5, "RPBE": 0.5}, "spread_in_decades": 0.8}]}]}, "notes": ["HSE06-D3(BJ)'s values are less sure, since the program warned of the surface before the step, the saddle, the path's end and the adsorbed complex (dispersion reference change)."], "states": {"about": "All of these are r²SCAN+rVV10's, unless a key names another method. An atom's number is its place in the cell, and a bonded neighbour is any atom within about 1.3 times the sum of the covalent radii, which at a saddle can be a mere contact. Energies count from the surface before the step, with any arriving gas far away. An imaginary wavenumber is from DFT's curvature along a direction that the optimiser's model gave, so its size is a lower limit. Stiff vibrations are the harmonic ones above 1300 cm⁻¹, of the atoms around the reacting bonds alone. Bader's charges are left out where their basins were doubtful, and on a slab with covalent bonds between like atoms, where their signs can mislead. Löwdin's are on another scale, and are too positive by the electrons that their orbitals miss, as their mean shows. A slab's gap and edges are those of the whole thin slab at its k-points, surface states and underside included, so they aren't the material's own. Those points omit Γ, so they can overstate even the slab's gap, and serve only to compare states. Where a molecule has no bound empty level, its LUMO is a state of its box. The dipole is the whole cell's, and is positive where its positive end is on top.", "in_order": [{"state": "the surface before the step", "is": "a minimum", "bonded_neighbours_Å": {"Si11": "Si12 2.33, Ge23 2.38, Ge27 2.40", "Si12": "Si11 2.33, Ge24 2.43, Ge28 2.43"}, "loewdin_charges_e": {"Si11": 0.25, "Si12": -0.07, "mean of all atoms": 0.03}, "gap_eV": {"r²SCAN+rVV10": 0.64, "HSE06-D3(BJ)": 1.0}, "band_edges_from_the_vacuum_eV": {"r²SCAN+rVV10": {"highest_filled": -5.18, "lowest_empty": -4.54}, "HSE06-D3(BJ)": {"highest_filled": -5.29, "lowest_empty": -4.29}}, "dipole_e_Å": -0.2}, {"state": "the arriving gas", "is": "a molecule of SiCH₆", "lengths_Å": {"Si145–H150": 1.48}, "stiff_vibrations_per_cm": [1457, 1458, 2216, 2217, 2221, 3039, 3117, 3118], "bonded_neighbours_Å": {"Si145": "H152 1.48, H151 1.48, H150 1.48, C146 1.87", "H150": "Si145 1.48"}, "loewdin_charges_e": {"Si145": 0.74, "H150": -0.1, "mean of all atoms": 0.04}, "homo_lumo_gap_eV": {"r²SCAN+rVV10": 8.06, "HSE06-D3(BJ)": 8.33}}, {"state": "the adsorbed complex", "is": "a minimum off the path, the lowest that was found with the gas whole, which may lie at another site", "energy_eV": -0.54, "lengths_Å": {"Si145–H150": 1.56, "H150–Si11": 1.78, "Si145–Si11": 3.1}, "stiff_vibrations_per_cm": [1429, 1432, 1826, 2234, 2256, 3029, 3105, 3121], "bonded_neighbours_Å": {"Si11": "H150 1.78, Ge23 2.41, Ge27 2.42, Si12 2.41", "Si145": "H152 1.48, H151 1.48, H150 1.56, C146 1.85", "H150": "Si145 1.56, Si11 1.78"}, "loewdin_charges_e": {"Si11": 0.27, "Si145": 0.86, "H150": -0.1, "mean of all atoms": 0.03}, "gap_eV": {"r²SCAN+rVV10": 0.67, "HSE06-D3(BJ)": 1.03}, "dipole_e_Å": 0.17}, {"state": "the path's start", "is": "a minimum", "energy_eV": -0.51, "lengths_Å": {"Si145–Si12": 3.72, "H150–Si11": 1.76, "Si145–H150": 1.56}}, {"state": "the saddle", "is": "a saddle", "energy_eV": -0.26, "lengths_Å": {"Si145–Si12": 2.8, "H150–Si11": 1.6, "Si145–H150": 1.73}, "angles_deg": {"H150–Si145–Si12": 80, "Si145–H150–Si11": 117}, "imaginary_wavenumber_per_cm": 140, "stiff_vibrations_per_cm": [1433, 1448, 1726, 2119, 2201, 3016, 3093, 3135], "bonded_neighbours_Å": {"Si11": "H150 1.60, Si12 2.39, Si145 2.85, Ge23 2.42, Ge27 2.43", "Si12": "Si11 2.39, Si145 2.80, Ge24 2.42, Ge28 2.42", "Si145": "H151 1.48, H152 1.50, H150 1.73, C146 1.86, Si12 2.80, Si11 2.85", "H150": "Si11 1.60, Si145 1.73"}, "loewdin_charges_e": {"Si11": 0.24, "Si12": -0.14, "Si145": 0.81, "H150": -0.05, "mean of all atoms": 0.03}, "gap_eV": {"r²SCAN+rVV10": 0.71, "HSE06-D3(BJ)": 1.08}, "dipole_e_Å": 0.11}, {"state": "the path's end", "is": "a minimum", "energy_eV": -2.28, "lengths_Å": {"Si145–Si12": 2.34, "H150–Si11": 1.49, "Si145–H150": 4.02}, "stiff_vibrations_per_cm": [1448, 1451, 2150, 2167, 2193, 3022, 3100, 3109], "bonded_neighbours_Å": {"Si11": "H150 1.49, Si12 2.41, Ge23 2.42, Ge27 2.42", "Si12": "Si145 2.34, Si11 2.41, Ge28 2.40, Ge24 2.41", "Si145": "H152 1.49, H151 1.49, C146 1.87, Si12 2.34", "H150": "Si11 1.49"}, "loewdin_charges_e": {"Si11": 0.19, "Si12": 0.06, "Si145": 0.61, "H150": -0.04, "mean of all atoms": 0.03}, "gap_eV": {"r²SCAN+rVV10": 0.72, "HSE06-D3(BJ)": 1.08}, "dipole_e_Å": -0.02}]}, "structures": {"about": "Positions in Å of the reacting groups and the atoms that hold them, with the vacuum along +z. The slab is periodic in its plane, so two bonded atoms may be printed a cell apart. The minima and saddles are r²SCAN+rVV10's.", "the path's start": "Si11 8.90 7.95 14.95; Si12 11.23 7.96 15.58; Ge23 8.06 5.86 14.12; Ge24 11.81 6.10 14.11; Ge27 8.08 10.03 14.01; Ge28 11.75 9.77 14.03; Si145 8.38 7.89 17.98; C146 9.21 9.43 18.58; H147 10.17 9.58 18.07; H148 8.59 10.31 18.41; H149 9.41 9.34 19.65; H150 8.03 8.07 16.47; H151 9.18 6.65 18.07; H152 7.02 7.70 18.54", "the saddle": "Si11 8.83 7.95 15.00; Si12 11.18 7.97 15.45; Ge23 8.05 5.85 14.11; Ge24 11.81 6.06 14.09; Ge27 8.08 10.05 14.01; Ge28 11.76 9.82 14.01; Si145 9.58 7.80 17.74; C146 10.43 9.29 18.46; H147 11.51 9.25 18.32; H148 10.06 10.20 17.97; H149 10.18 9.37 19.52; H150 8.37 8.02 16.52; H151 10.18 6.44 17.80; H152 8.31 7.66 18.52", "the path's end": "Si11 8.68 7.97 15.24; Si12 11.09 7.95 15.27; Ge23 8.07 5.90 14.14; Ge24 11.81 6.01 14.05; Ge27 8.09 9.98 14.03; Ge28 11.76 9.85 13.95; Si145 12.17 8.10 17.34; C146 12.10 9.85 18.01; H147 12.64 10.53 17.35; H148 11.07 10.20 18.09; H149 12.56 9.90 19.00; H150 8.21 8.02 16.66; H151 13.59 7.70 17.10; H152 11.57 7.13 18.29"}, "notes_on_the_results": {"doubts": ["The program warned of the lowest product in HSE06-D3(BJ) (dispersion reference change).", "A bare Si–Ge dimer tilts the other way in one of the two states of the reaction energy to the lowest product found. "]}, "run_times": ["relaxations with the learned potential PET-MAD and D3(BJ) (144 atoms): 37 s on 8 vCPUs (AMD EPYC).", "r²SCAN+rVV10 relaxation in our DFT code, with the learned potential PET-MAD choosing the steps, 11 runs (144 to 152 atoms): 97 to 385 s each on 16 vCPUs (AMD EPYC).", "r²SCAN+rVV10 single point in our DFT code, with a search for lower electronic states, 14 runs (144 to 152 atoms): 324 to 960 s each on 16 vCPUs (AMD EPYC, Intel Xeon, Intel Xeon 6975P-C).", "search for the step's paths with the learned potential PET-MAD and D3(BJ), 2 runs (152 to 166 atoms): 3,156 to 3,521 s each on 16 vCPUs (AMD EPYC).", "r²SCAN+rVV10 relaxation of a molecule in our DFT code, with the learned potential PET-MAD choosing the steps (8 atoms): 19 s on 8 vCPUs (AMD EPYC).", "r²SCAN+rVV10 single point of a molecule in our DFT code, with a search for lower electronic states (8 atoms): 18 s on 8 vCPUs (AMD EPYC).", "r²SCAN+rVV10 search for saddles and their ends in our DFT code, with the learned potential PET-MAD choosing the steps (152 atoms): 2,666 s on 16 vCPUs (AMD EPYC).", "search for the lowest product with the learned potential PET-MAD and D3(BJ) (152 atoms): 507 s on 16 vCPUs (AMD EPYC).", "rev-vdW-DF2 single point in our DFT code, with a search for lower electronic states, 2 runs (144 to 152 atoms): 211 to 451 s each on 16 vCPUs (AMD EPYC, AMD EPYC 9755).", "RPBE single point in our DFT code, with a search for lower electronic states, 2 runs (144 to 152 atoms): 168 to 278 s each on 16 vCPUs (AMD EPYC, Intel Xeon 6975P-C).", "HSE06-D3(BJ) single point in our DFT code, with a search for lower electronic states (152 atoms): 42 s on one H100.", "rev-vdW-DF2 single point of a molecule in our DFT code, with a search for lower electronic states (8 atoms): 14 s on 8 vCPUs (AMD EPYC).", "RPBE single point of a molecule in our DFT code, with a search for lower electronic states (8 atoms): 9 s on 8 vCPUs (AMD EPYC).", "HSE06-D3(BJ) single point of a molecule in our DFT code, with a search for lower electronic states (8 atoms): 14 s on 8 vCPUs (AMD EPYC).", "HSE06-D3(BJ) single point in our DFT code, with a search for lower electronic states (144 atoms): 35 s on one H200.", "rev-vdW-DF2 single points on 3 structures in our DFT code, with a search for lower electronic states (152 atoms): 519 s on 16 vCPUs (AMD EPYC).", "RPBE single points on 3 structures in our DFT code, with a search for lower electronic states (152 atoms): 631 s on 16 vCPUs (AMD EPYC).", "HSE06-D3(BJ) single points on 3 structures in our DFT code, with a search for lower electronic states (152 atoms): 100 s on one H200.", "r²SCAN+rVV10 force constants by finite differences in our DFT code, 4 runs (144 to 152 atoms): 1,341 to 3,342 s each on 16 vCPUs (AMD EPYC, Intel Xeon).", "r²SCAN+rVV10 force constants by finite differences in our DFT code (8 atoms): 98 s on 8 vCPUs (AMD EPYC)."]}